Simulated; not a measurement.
{"formula": "Mg2OS", "space_group": "Pmmn", "property": "spin–orbit splittings at the band edges", "method": {"name": "r²SCAN with spin–orbit coupling", "program": "dft", "known_error": "In our tests on 11 semiconductors with no atom heavier than tellurium, r²SCAN's split-off energies were typically 5% under the measured ones (in Carrier and Wei, arXiv:cond-mat/0403409), while its gaps are usually too narrow, and its spin splittings have had only one test against measurement (Sakano et al., arXiv:1205.3005)."}, "notes": ["The bands, and so the gap, were made self-consistent with spin–orbit coupling, with no atom moved.", "The crystal has an inversion, which with time reversal keeps every level twofold, so no band's spins are split.", "Coordinates of k are in the reciprocal axes of the conventional cell.", "The remaining notes are on the crystal's structure and ground state.", "The gap in r²SCAN is typically 20 to 30% too narrow, by our tests."], "values": {"r²SCAN_gap_without_the_coupling_eV": 3.94, "r²SCAN_gap_with_the_coupling_eV": 3.94, "valence_top_at": "zone-boundary point k = (0, 0, 0.5)", "conduction_bottom_at": "Γ", "valence_spin_splitting_meV": 0, "valence_spin_splitting_coefficient_α_eV_Å": 0, "conduction_spin_splitting_meV": 0, "conduction_spin_splitting_coefficient_α_eV_Å": 0}, "structure": {"origin_choice": 2, "cell": {"a": 3.526, "b": 3.994, "c": 7.872}, "sites": [["Mg", "2a", 0.25, 0.25, 0.1596], ["Mg", "2b", 0.25, 0.75, 0.4419], ["O", "2a", 0.25, 0.25, 0.4185], ["S", "2a", 0.25, 0.25, 0.8363]], "relaxed_in": "r²SCAN", "starting_structure": "a calculated one from the Alexandria database"}, "ground_state": {"method": "r²SCAN", "program": "dft", "energy_above_hull_meV_per_atom": 68, "magnetic_order": "none"}, "notes_on_the_results": {"notes": ["Without the coupling, neither edge is a threefold level that lies clear of the other bands, so no split-off energy is given."]}, "run_times": {"this_property": ["r²SCAN+SOC single point with band energies (8 atoms, 80 k-points, with a search for the band edges over many further k-points): 6 s on 16 vCPUs (AMD EPYC)."]}}